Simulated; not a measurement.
{"formula": "MnTa2NbS8", "space_group": "Pmm2", "property": "band gap", "method": {"name": "HSE06, without phonons or spin–orbit coupling", "program": "dft", "known_error": "In our tests HSE06 left no gap in two magnets that are measured to have one of about 1 eV or more."}, "notes": ["The calculation keeps the crystal's symmetry, so it could miss a gap that needs orbitals or charges to order, or atoms to pair.", "The remaining notes are on the crystal's structure and ground state.", "Without a U, r²SCAN+rVV10 can turn an insulating sulfide or selenide with moments into a metal, as r²SCAN did GaV₄S₈ in our tests, though most such metals had no gap in HSE06 either.", "r²SCAN+rVV10 can give a metal moments that are too large, or that the real one lacks, and can choose the wrong order."], "caution": "The crystal's structure or ground state is in some doubt; see the notes after the results.", "values": {"band_gap_eV": 0.0}, "structure": {"cell": {"a": 3.304, "b": 12.213, "c": 5.684}, "sites": [["Mn", "1a", 0, 0, 0], ["Ta", "1c", 0.5, 0, 0.5139], ["Ta", "1d", 0.5, 0.5, 0.8258], ["Nb", "1b", 0, 0.5, 0.3408], ["S", "2g", 0, 0.123, 0.3305], ["S", "2g", 0, 0.3737, 0.9999], ["S", "2h", 0.5, 0.12, 0.8547], ["S", "2h", 0.5, 0.3701, 0.5001]], "relaxed_in": "r²SCAN+rVV10", "starting_structure": "a calculated one, made by putting other elements into a structure from the Materials Project or the Crystallography Open Database and relaxing it with the learned potential PET-OMat"}, "ground_state": {"method": "r²SCAN+rVV10", "program": "dft", "energy_above_hull_meV_per_atom": 69, "band_gap_eV": 0.0, "band_gap_with_spin_orbit_eV": 0.0, "magnetic_order": "antiferromagnetic", "kind_of_order_is_decided_in_this_method": false}, "notes_on_the_results": {"notes": ["The remaining notes are on the crystal's structure and ground state.", "The magnetic order is undecided, since the lowest states are too close to rank with confidence."]}, "run_times": {"this_property": ["HSE06 single point with band energies, 2 runs (24 atoms, 32 k-points, bands at 4 k-points, spin-polarised): 1.7 to 4.6 min each on 32 vCPUs (AMD EPYC).", "PBEsol+U single point, 4 runs (24 atoms, 8 k-points, spin-polarised): 15 to 24 s each on 4 vCPUs (AMD EPYC), summing to 79 s.", "PBEsol+U search for the lowest filling of the orbitals (24 atoms, 8 k-points, spin-polarised, light settings): 1.8 min on 4 vCPUs (AMD EPYC).", "Together these used 3.6 vCPU-hours."]}}